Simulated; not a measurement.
{"material": "amorphous Si₆₂B₃₂Sr₆ oxide", "family": "silicate glasses and oxynitrides", "design": {"base": "Si", "second": "B", "second_percent": 32, "third": "Sr", "third_percent": 6, "fourth": null, "fourth_percent": 0, "nitrogen": 0}, "nominal_atomic_percent": {"B": 11.51, "O": 64.03, "Si": 22.3, "Sr": 2.16}, "method": "The learned potential PET-MAD-S 1.6 cooled 6 melts of about 103 atoms (starting temperature 4100 to 4500 K) at 110 to 120 K/ps, with its pressure corrected to DFT's, to 45% of their starting temperature, and then to 300 K in a few ps. r²SCAN+rVV10 then relaxed each glass's atoms and volume at 0 K. Springs kept the hot anions from pairing. So fast a quench leaves more disorder than a real glass has, and the composition may really crystallise or unmix. VASP then calculated the cells in r²SCAN+rVV10 at one k-point, without spin. A cell counts as relaxed if no force is over 0.15 eV/Å. A learned potential proposes how the ions follow a strain or a field, and directions in which it slides are pinned. That can leave one cell's modulus a fifth too high. The moduli are Voigt's averages, an upper bound. Neighbours are counted within 1.32 times the cation's usual distance to its three nearest anions, and their means are over the cations. The mean bond length averages each kind of bond's median. The formation energy is from the elements' crystals and molecules, whose runs had their own cutoff and k-meshes, with no correction. The electrons' responses are plain r²SCAN's. The spectrum is of independent electrons on a finer mesh, with the empty bands raised by HSE06's shift. Tauc's line is fitted where α is 30,000 to 200,000 per cm, and no gap is given where it ends well below the cells' lowest transitions. The index is at 633 nm, from ε∞ in a finite field, with that spectrum's dispersion.", "check_against_measurements": {"summary": "Against measurements on dense films and bulk glasses of oxides and oxynitrides, this method's mean error, and its root-mean-square error in a change, were: density 1% low and 5% (45 cases); Young's modulus 18% low and 21% (29 cases); index 1% high and 3% (34 cases); dielectric constant κ 3% low and 37% (76 cases); Tauc gap 13% low and 23% (31 cases, and 1 with no value). Over amorphous materials of all sorts, they were 1% high and 2% for 50 bond lengths, and 1% high and 13% for 53 coordination numbers. No formation energy or thermal conductivity was compared.", "properties": {"density": {"bar": "met", "least_change_taken_as_resolved": "12%"}, "Young's modulus": {"bar": "missed, with an error in a change of 21% (23% among films), against a bar of 11% and 64% for predicting no change", "least_change_taken_as_resolved": "26%"}, "refractive index": {"bar": "missed, with an error in a change of 4.1% among films, against a bar of 3.5% and 19% for predicting no change", "least_change_taken_as_resolved": "7%"}, "dielectric constant κ": {"bar": "missed, with an error in a change of 37% (45% among films), against a bar of 15% and 90% for predicting no change", "least_change_taken_as_resolved": "57%"}, "Tauc gap": {"bar": "missed, with an error in a change of 23%, against a bar of 9% and 39% for predicting no change", "least_change_taken_as_resolved": "26%"}, "mean bond length": {"bar": "missed, with an error in a change of 2.7% among films, against a bar of 2% and 22% for predicting no change", "least_change_taken_as_resolved": "4%"}, "mean coordination number": {"bar": "missed, with an error in a change of 13% (15% among films), against a bar of 10% and 69% for predicting no change", "least_change_taken_as_resolved": "17%"}}}, "density_g_per_cm3": {"mean": 2.275, "standard_error": 0.04, "cells": 6}, "youngs_modulus_gpa": {"mean": 46.122, "standard_error": 2.884, "cells": 6}, "refractive_index": {"mean": 1.485, "standard_error": 0.009, "cells": 4}, "static_dielectric_constant": {"mean": 4.393, "standard_error": 0.14, "cells": 4}, "tauc_gap_ev": {"mean": 7.466, "standard_error": 0.036, "cells": 4}, "mean_coordination": {"mean": 3.816, "standard_error": 0.032, "cells": 6}, "mean_bond_length_angstrom": {"mean": 1.65, "standard_error": 0.012, "cells": 6}, "formation_energy_ev_per_atom": {"mean": -2.852, "standard_error": 0.007, "cells": 6}, "reuss_lower_bound_on_youngs_modulus_gpa": 35.402, "neighbours": {"B": {"O": {"number": 3.042, "median_distance_angstrom": 1.371}}, "O": {"B": {"number": 0.552, "median_distance_angstrom": 1.371}, "Si": {"number": 1.395, "median_distance_angstrom": 1.62}, "Sr": {"number": 0.196, "median_distance_angstrom": 2.644}}, "Si": {"O": {"number": 4.014, "median_distance_angstrom": 1.62}}, "Sr": {"O": {"number": 6.0, "median_distance_angstrom": 2.644}}}, "spectrum": {"note": "Near and below the gap it includes the defect states that so fast a quench leaves.", "photon_energy_ev": [6.5, 7.0, 7.5, 8.0, 8.5, 9.0, 9.5, 10.0, 10.5], "epsilon_2": [0.011, 0.025, 0.049, 0.104, 0.231, 0.456, 0.843, 1.287, 1.604]}, "notes_on_the_results": {"remarks": ["HSE06's highest filled and lowest empty levels at Γ, which may be a defect's, lie 5.75, 6.18, 5.85, 5.74 eV apart in the cells. It puts the six levels on each side of the gap 1.09 eV further apart, on average, than r²SCAN does.", "Tauc's line is fitted to the cells' mean r²SCAN spectrum of independent electrons, raised by that much, where α is 30,000 to 200,000 cm⁻¹. α first reaches 10,000 cm⁻¹ at 7.45 eV and 100,000 cm⁻¹ at 8.90 eV.", "The cells' own indices are 1.511, 1.479, 1.482, 1.469, and those cells' mean density is 2.288 g/cm³."]}, "run_times": ["melt and quench on the learned potential PET-MAD-S 1.6 (with VASP's single points, to correct its pressure), 6 runs (103 to 105 atoms): 6,170 to 10,568 s each on 4 vCPUs (AMD EPYC).", "r²SCAN+rVV10 relaxation in VASP, 6 runs (103 to 105 atoms): 474 to 2,387 s each on 16 vCPUs (AMD EPYC, Intel Xeon).", "r²SCAN response to a field in VASP, 4 runs (103 atoms): 1,513 to 2,210 s each on 16 vCPUs (AMD EPYC).", "r²SCAN response to a field in VASP (again, by damped steps, as the Born charges had missed their sum rule), 2 runs (103 atoms): 937 to 1,773 s each on 16 vCPUs (AMD EPYC, Intel Xeon).", "r²SCAN+rVV10 force constants in VASP, 4 runs (103 atoms): 693 to 1,012 s each on 16 vCPUs (AMD EPYC).", "r²SCAN+rVV10 elastic constants in VASP, 6 runs (103 to 105 atoms): 956 to 1,735 s each on 16 vCPUs (AMD EPYC, Intel Xeon).", "HSE06 levels in VASP, 4 runs (103 atoms): 143 to 251 s each on 16 vCPUs (AMD EPYC, Intel Xeon).", "r²SCAN optical spectrum in VASP, 4 runs (103 atoms): 597 to 1,198 s each on 16 vCPUs (AMD EPYC, Intel Xeon)."]}